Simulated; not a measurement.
{"material": "amorphous Hf₅₈Ti₃₃Si₉ oxide", "family": "amorphous high-κ oxides", "design": {"base": "Hf", "second": "Si", "second_percent": 9, "third": "Ti", "third_percent": 33, "fourth": null, "fourth_percent": 0, "nitrogen": 0}, "nominal_atomic_percent": {"Hf": 19.33, "O": 66.67, "Si": 3.0, "Ti": 11.0}, "method": "The learned potential PET-MAD-S 1.6 cooled 6 melts of about 100 atoms (starting temperature 3900 to 4500 K) at 86 to 99 K/ps, with its pressure corrected to DFT's, to 45% of their starting temperature, and then to 300 K in a few ps. r²SCAN+rVV10 then relaxed each glass's atoms and volume at 0 K. Springs kept the hot anions from pairing. So fast a quench leaves more disorder than a real glass has, and the composition may really crystallise or unmix. VASP then calculated the cells in r²SCAN+rVV10 at one k-point, without spin. A cell counts as relaxed if no force is over 0.15 eV/Å. A learned potential proposes how the ions follow a strain or a field, and directions in which it slides are pinned. That can leave one cell's modulus a fifth too high. The moduli are Voigt's averages, an upper bound. Neighbours are counted within 1.32 times the cation's usual distance to its three nearest anions, and their means are over the cations. The mean bond length averages each kind of bond's median. The formation energy is from the elements' crystals and molecules, whose runs had their own cutoff and k-meshes, with no correction. The electrons' responses are plain r²SCAN's. The spectrum is of independent electrons on a finer mesh, with the empty bands raised by HSE06's shift. Tauc's line is fitted where α is 30,000 to 200,000 per cm, and no gap is given where it ends well below the cells' lowest transitions. The index is at 633 nm, from ε∞ in a finite field, with that spectrum's dispersion.", "check_against_measurements": {"summary": "Against measurements on dense films and bulk glasses of oxides and oxynitrides, this method's mean error, and its root-mean-square error in a change, were: density 1% low and 5% (45 cases); Young's modulus 18% low and 21% (29 cases); index 1% high and 3% (34 cases); dielectric constant κ 3% low and 37% (76 cases); Tauc gap 13% low and 23% (31 cases, and 1 with no value). Over amorphous materials of all sorts, they were 1% high and 2% for 50 bond lengths, and 1% high and 13% for 53 coordination numbers. No formation energy or thermal conductivity was compared.", "properties": {"density": {"bar": "met", "least_change_taken_as_resolved": "12%"}, "Young's modulus": {"bar": "missed, with an error in a change of 21% (23% among films), against a bar of 11% and 64% for predicting no change", "least_change_taken_as_resolved": "26%"}, "refractive index": {"bar": "missed, with an error in a change of 4.1% among films, against a bar of 3.5% and 19% for predicting no change", "least_change_taken_as_resolved": "7%"}, "dielectric constant κ": {"bar": "missed, with an error in a change of 37% (45% among films), against a bar of 15% and 90% for predicting no change", "least_change_taken_as_resolved": "57%"}, "Tauc gap": {"bar": "missed, with an error in a change of 23%, against a bar of 9% and 39% for predicting no change", "least_change_taken_as_resolved": "26%"}, "mean bond length": {"bar": "missed, with an error in a change of 2.7% among films, against a bar of 2% and 22% for predicting no change", "least_change_taken_as_resolved": "4%"}, "mean coordination number": {"bar": "missed, with an error in a change of 13% (15% among films), against a bar of 10% and 69% for predicting no change", "least_change_taken_as_resolved": "17%"}}}, "density_g_per_cm3": {"mean": 7.044, "standard_error": 0.061, "cells": 6}, "youngs_modulus_gpa": {"mean": 130.808, "standard_error": 2.869, "cells": 6}, "refractive_index": {"mean": 2.143, "standard_error": 0.012, "cells": 4}, "static_dielectric_constant": {"mean": 20.213, "standard_error": 1.297, "cells": 4}, "tauc_gap_ev": {"mean": 4.325, "standard_error": 0.099, "cells": 4}, "mean_coordination": {"mean": 5.94, "standard_error": 0.058, "cells": 6}, "mean_bond_length_angstrom": {"mean": 2.023, "standard_error": 0.005, "cells": 6}, "formation_energy_ev_per_atom": {"mean": -3.512, "standard_error": 0.005, "cells": 6}, "reuss_lower_bound_on_youngs_modulus_gpa": 117.801, "neighbours": {"Hf": {"O": {"number": 6.5, "median_distance_angstrom": 2.105}}, "O": {"Hf": {"number": 1.885, "median_distance_angstrom": 2.105}, "Si": {"number": 0.182, "median_distance_angstrom": 1.634}, "Ti": {"number": 0.902, "median_distance_angstrom": 1.931}}, "Si": {"O": {"number": 4.056, "median_distance_angstrom": 1.634}}, "Ti": {"O": {"number": 5.47, "median_distance_angstrom": 1.931}}}, "spectrum": {"note": "Near and below the gap it includes the defect states that so fast a quench leaves.", "photon_energy_ev": [3.3, 3.8, 4.3, 4.8, 5.3, 5.8, 6.3, 6.8, 7.3], "epsilon_2": [0.0, 0.0, 0.014, 0.46, 1.667, 2.787, 3.279, 3.503, 4.033]}, "notes_on_the_results": {"remarks": ["HSE06's highest filled and lowest empty levels at Γ, which may be a defect's, lie 4.25, 4.60, 4.34, 4.58 eV apart in the cells. It puts the six levels on each side of the gap 1.23 eV further apart, on average, than r²SCAN does.", "Tauc's line is fitted to the cells' mean r²SCAN spectrum of independent electrons, raised by that much, where α is 30,000 to 200,000 cm⁻¹. α first reaches 10,000 cm⁻¹ at 4.60 eV and 100,000 cm⁻¹ at 5.05 eV.", "The cells' own indices are 2.123, 2.155, 2.172, 2.122, and those cells' mean density is 7.109 g/cm³."]}, "run_times": ["melt and quench on the learned potential PET-MAD-S 1.6 (with VASP's single points, to correct its pressure), 6 runs (99 to 102 atoms): 7,117 to 8,362 s each on 4 vCPUs (AMD EPYC).", "r²SCAN+rVV10 relaxation in VASP, 6 runs (99 to 102 atoms): 370 to 2,966 s each on 16 vCPUs (AMD EPYC, Intel Xeon).", "r²SCAN response to a field in VASP, 4 runs (99 to 102 atoms): 1,689 to 2,673 s each on 16 vCPUs (AMD EPYC, Intel Xeon).", "r²SCAN+rVV10 force constants in VASP, 4 runs (99 to 102 atoms): 881 to 2,260 s each on 16 vCPUs (AMD EPYC, Intel Xeon).", "r²SCAN+rVV10 elastic constants in VASP, 6 runs (99 to 102 atoms): 1,069 to 3,431 s each on 16 vCPUs (AMD EPYC, Intel Xeon).", "HSE06 levels in VASP, 4 runs (99 to 102 atoms): 187 to 385 s each on 16 vCPUs (AMD EPYC, Intel Xeon).", "r²SCAN optical spectrum in VASP, 4 runs (99 to 102 atoms): 658 to 1,050 s each on 16 vCPUs (AMD EPYC, Intel Xeon)."]}